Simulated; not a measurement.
{"formula": "Ca3B2N4", "space_group": "Immm", "property": "Bader charges", "method": {"name": "r²SCAN, with Bader's analysis of the density", "program": "our DFT code", "known_error": "In our tests on over 100 crystals, our DFT code's and VASP's mean charges of an element differed by 0.01 e in the median, and by about 0.3 e at most, in perchlorates, where our DFT code's match a calculation with all the electrons."}, "notes": ["Sites are numbered by element in the order of the structure's list, and are given only where an element's atoms differ by 0.05 e or more.", "A Bader charge is not an oxidation state: in a salt it's usually smaller, and in an alloy it also counts how the atoms share the space.", "Our own script averages the atoms' charges, and gives any maximum of the density on a bond between two like atoms of a non-metal or metalloid to those atoms.", "The remaining notes are on the crystal's structure and ground state.", "The gap in r²SCAN is typically 20 to 30% too narrow, by our tests."], "caution": "The crystal's structure or ground state is in some doubt; see the notes after the results.", "structure": {"cell": {"a": 3.538, "b": 6.401, "c": 10.804}, "sites": [["Ca", "2a", 0, 0, 0], ["Ca", "4j", 0.5, 0, 0.2951], ["B", "4h", 0, 0.2163, 0.5], ["N", "8l", 0, 0.2481, 0.378]], "relaxed_in": "r²SCAN", "starting_structure": "a calculated one from the Open Quantum Materials Database"}, "values": {"mean_charges_e": {"Ca": 1.54, "B": 2.05, "N": -2.18}, "charges_of_unlike_sites_e": {"Ca1": 1.51, "Ca2": 1.56}, "mean_basin_volumes_Å3": {"Ca": 12.7, "B": 3.4, "N": 19.4}}, "ground_state": {"method": "r²SCAN", "program": "our DFT code", "energy_above_hull_meV_per_atom": 93, "magnetic_order": "none"}, "notes_on_the_results": {"notes": ["The remaining notes are on the crystal's structure and ground state.", "The crystal lies 93 meV per atom above another structure of this formula, one from the Materials Project in space group Cmce."]}, "run_times": {"this_property": ["Our DFT code, r²SCAN single point with Bader charges (9 atoms, 324 k-points): 19 s on 4 vCPUs (Intel Xeon)."]}}